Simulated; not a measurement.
{"formula": "Cr2SnPoO8", "space_group": "Cmmm", "property": "relaxed structure and formation energy", "method": {"name": "r²SCAN+U (U = 1 eV on Cr)", "program": "our DFT code", "known_error": "On oxides and halides with a U in our tests, it missed measured formation enthalpies by 0.03 eV per atom and volumes by 1% on average."}, "notes": ["DFT took every step of the relaxation. No distortion of lower symmetry was looked for, except any that an order of spins or orbitals brings, so the crystal may be unstable against one.", "The values with spin–orbit coupling rest on a further run, with no atom moved and the spins started along c. All the others leave it out. In our tests on six compounds, our DFT code and VASP differed by 0.01 eV per atom on average in the coupling's effect on the formation energy.", "The hull is built from a list of measured and predicted phases of these elements, in the same method. Most of those were relaxed by a learned potential and then loosely by DFT, which in a few left the potential's cell as it was.", "The energies of the metals with a U, and of O₂, F₂ and Cl₂, each have a shift that is fitted to measured formation enthalpies.", "The density takes Po's mass number as 209.", "The states at the Fermi level are averaged over about 0.1 eV.", "A label such as O1 counts that element's sites, in the structure's order.", "Our list of phases has no other structure of this formula, so none was compared.", "Nearly all the compounds of Po from which the hull is built are copies of like elements' compounds, so a missing competing phase is likelier than usual.", "Polonium has no stable isotope, so this crystal is radioactive.", "r²SCAN+U can choose the wrong magnetic order, or give one to a crystal that really has none."], "caution": "Some of these results are doubtful; see the notes after them.", "values": {"formation_energy_eV_per_atom": -1.712, "energy_above_hull_meV_per_atom": 116, "band_gap_eV": 0.0, "states_at_fermi_level_per_eV_per_atom": 0.26, "unenhanced_sommerfeld_coefficient_mJ_per_K2_per_mol_of_atoms": 0.62, "density_g_per_cm3": 6.79, "volume_Å3_per_atom": 11.4, "magnetic_order": "antiferromagnetic", "kind_of_order_is_decided_in_this_method": true, "net_moment_μB_per_formula_unit": 0.0, "formation_energy_with_spin_orbit_eV_per_atom": -1.649, "band_gap_with_spin_orbit_eV": 0.0, "states_at_fermi_level_with_spin_orbit_per_eV_per_atom": 0.26, "dimensions_of_bonding": 3, "is_polar": false, "nearest_neighbours_Å": {"Cr–O": 1.96, "Sn–O": 2.04, "Po–O": 2.07}, "neighbours": {"Cr": "6 O (2 at 1.96, 2 at 1.97 and 2 at 2.02 Å) [CrO₆ octahedron, angles 72 to 106°]", "Sn": "6 O (2 at 2.04 and 4 at 2.06 Å) [SnO₆ octahedron, angles 81 to 99°]", "Po": "6 O (2 at 2.07 and 4 at 2.09 Å) [PoO₆ octahedron, angles 80 to 100°]", "O1": "2 Cr at 1.96 Å and 1 Sn at 2.04 Å", "O2": "2 Cr at 2.02 Å and 1 Po at 2.07 Å", "O3": "1 Cr at 1.97 Å, 1 Sn at 2.06 Å and 1 Po at 2.09 Å"}, "shortest_distances_of_other_pairs_Å": {"Cr–Cr": 3.07, "Sn–Po": 3.17, "Cr–Sn": 3.6, "Cr–Po": 3.65}, "lowest_mixture_of_other_formulas": [{"formula": "CrO2", "space_group": "P4_2/mnm", "share_of_atoms": 0.5, "formation_energy_eV_per_atom": -2.077, "structure_is_from": "the Materials Project"}, {"formula": "SnO2", "space_group": "P4_2/mnm", "share_of_atoms": 0.25, "formation_energy_eV_per_atom": -1.968, "structure_is_from": "the Materials Project"}, {"formula": "PoO2", "space_group": "Pbca", "share_of_atoms": 0.25, "formation_energy_eV_per_atom": -1.189, "structure_is_by_analogy": true}], "energy_above_that_mixture_meV_per_atom": 116}, "structure": {"cell": {"a": 6.516, "b": 6.623, "c": 6.34}, "sites": [["Cr", "4k", 0, 0, 0.2421], ["Sn", "2b", 0.5, 0, 0], ["Po", "2c", 0.5, 0, 0.5], ["O", "4g", 0.1871, 0, 0], ["O", "4h", 0.1825, 0, 0.5], ["O", "8n", 0, 0.2978, 0.2469]], "relaxed_in": "r²SCAN+U (U = 1 eV on Cr)", "before_relaxation": {"source": "a guess, made by putting other elements into another crystal's structure, with its cell estimated from like compounds, by learned potentials and a fit to DFT's volumes", "space_group": "Cmmm", "cell": {"a": 6.502, "b": 6.668, "c": 6.282}, "sites": [["Cr", "4k", 0, 0, 0.2492], ["Sn", "2b", 0.5, 0, 0], ["Po", "2c", 0.5, 0, 0.5], ["O", "4g", 0.1878, 0, 0], ["O", "4h", 0.1998, 0, 0.5], ["O", "8n", 0, 0.3048, 0.2659]]}}, "notes_on_the_results": {"notes": ["Through its 6 O, Cr shares edges with 2 Cr, and corners with 4 Sn and 4 Po. Through its 6 O, Sn shares edges with 2 Po, and corners with 8 Cr. Through its 6 O, Po shares edges with 2 Sn, and corners with 8 Cr.", "The formation energy is relative to Cr's fitted energy, grey Sn, simple cubic Po and O₂'s fitted energy.", "The PoO₂ in the mixture lies 73 meV per atom below a measured form, which is in space group Fm-3m (COD 1534201).", "The relaxed crystal is itself among the listed phases, one built by analogy with a form of Cr₂SnTeO₈.", "Occupations of the d shells' natural orbitals, out of 1 for each spin, with U = 1 eV on Cr: Cr, majority 0.98, 0.95, 0.90, 0.32, 0.31 and minority 0.25, 0.24, 0.10 × 2, 0.07.", "The electrons with a U may settle in several states, and this is the lowest that a search found in this cell.", "The crystal comes out as a metal with its U, which suits insulators: a U favours moments, and an order of charges or orbitals that would open a gap can be missed."]}, "run_times": {"relaxation_and_ground_state": ["Our DFT code, r²SCAN+U single point, 10 runs: from 13 s (12 atoms, 192 k-points, light settings) to 62 s (12 atoms, 256 k-points, spin-polarised, light settings) on 4 vCPUs (Intel Xeon), summing to 5.1 min.", "Our DFT code, r²SCAN+U single point, 14 runs (spin-polarised): from 11 s (24 atoms, 96 k-points, light settings) to 83 s (24 atoms, 320 k-points) on 16 vCPUs, summing to 7.8 min.", "Our DFT code, r²SCAN+U search for the lowest filling of the orbitals, 2 runs (spin-polarised, light settings): 16 s (12 atoms, 32 k-points) and 21 s (24 atoms, 3×3×3 k-mesh) on 4 vCPUs (Intel Xeon).", "Our DFT code, r²SCAN+U relaxation, 7 runs: from 45 s (12 atoms, 150 k-points, spin-polarised, 12 steps) to 2.4 min (24 atoms, 140 k-points, spin-polarised, 6 steps) on 16 vCPUs, summing to 11 min.", "Our DFT code, r²SCAN+U single point with band energies (24 atoms, 320 k-points, bands at 164 k-points, spin-polarised): 98 s on 16 vCPUs (Intel Xeon).", "Our DFT code, r²SCAN+U single point with density of states (24 atoms, 5×5×5 k-mesh, 10×10×10 k-mesh for the density of states, spin-polarised): 22 s on 16 vCPUs (AMD EPYC).", "Our DFT code, r²SCAN+U+SOC single point with density of states (24 atoms, 5×5×5 k-mesh, 10×10×10 k-mesh for the density of states): 16 min on 16 vCPUs (Intel Xeon).", "Together these used 10 vCPU-hours."]}}